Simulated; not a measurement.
{"formula": "NaGaGeTe3", "space_group": "Cmcm", "property": "plasma frequency and Fermi velocity", "method": {"name": "r²SCAN+rVV10", "program": "The DFT code and BoltzTraP2 26.3.1", "known_error": "In our tests on 28 metals, its plasma frequencies missed the measured ones by 13% in the median and were mostly too high, most of all in the magnets Fe and FeSn, at 1.7 and 2.6 times the measured."}, "notes": ["BoltzTraP2 interpolated the bands from 306 irreducible k-points. The sums over the Fermi surface are at 300 K, without spin–orbit coupling. The plasma frequency is Drude's, unscreened. All electrons are taken to have one mean free path λ, which isn't calculated. Correlations that make electrons heavier are left out."], "caution": "Some of these results are doubtful; see the notes after them.", "values": {"plasma_frequency_eV": 0.67, "rms_fermi_velocity_1e5_m_per_s": 3.9, "resistivity_times_mean_free_path_1e-16_ohm_m2": 461, "lowest_plasma_frequency_eV": 0.33, "highest_plasma_frequency_eV": 0.91, "resistivity_times_mean_free_path_along_best_axis_1e-16_ohm_m2": 281, "resistivity_times_mean_free_path_along_worst_axis_1e-16_ohm_m2": null}, "structure": {"cell": {"a": 4.256, "b": 14.442, "c": 11.242}, "sites": [["Na", "4c", 0, 0.2413, 0.25], ["Ga", "4c", 0, 0.5398, 0.25], ["Ge", "4a", 0, 0, 0], ["Te", "4c", 0, 0.925, 0.25], ["Te", "8f", 0, 0.3611, 0.5593]], "relaxed_in": "r²SCAN+rVV10", "starting_structure": "a calculated one from the Open Quantum Materials Database"}, "ground_state": {"method": "r²SCAN+rVV10", "program": "dft", "energy_above_hull_meV_per_atom": 60, "magnetic_order": "none"}, "notes_on_the_results": {"notes": ["The plasma frequency is 0.91 eV along c, 0.64 along a and 0.33 along b, with a root mean square of 0.67. On their own k-mesh, these sums have 0.032 states per eV and atom at the Fermi level.", "The resistivity times λ is 281 × 10⁻¹⁶ Ω m² along c, 449 along a and 1400 along b, with a harmonic mean of 461. A product of over 999 isn't given as a value, since it is only rough, and the k-mesh's noise can make it far too low.", "In this method it has few carriers, whose number rests on a slight overlap of the bands, so these figures are only rough.", "The remaining notes are on the crystal's structure and ground state.", "The ground state's bands, in r²SCAN+rVV10, touch or overlap only slightly, and that functional can close a real gap."]}, "run_times": {"this_property": ["r²SCAN+rVV10 single point with band energies, 5 runs (12 atoms, 144 k-points): from 15 s (bands at 66 k-points) to 43 s (bands at 306 k-points) on 16 vCPUs (Intel Xeon), summing to 2.5 min.", "BoltzTraP2, band interpolation and Boltzmann transport, 3 runs (12 atoms, 3 bands): from 2 s (66 irreducible k-points) to 4 s (306 irreducible k-points) on 4 vCPUs (Intel Xeon), summing to 8 s.", "Together these used 41 vCPU-minutes."]}}